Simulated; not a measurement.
{"formula": "LaPtGe", "space_group": "P-6m2", "property": "plasma frequency and Fermi velocity", "method": {"name": "r²SCAN", "program": "The DFT code and BoltzTraP2 26.3.1", "known_error": "In our tests on 28 metals, its plasma frequencies missed the measured ones by 13% in the median and were mostly too high, most of all in the magnets Fe and FeSn, at 1.7 and 2.6 times the measured."}, "notes": ["BoltzTraP2 interpolated the bands from 243 irreducible k-points. The sums over the Fermi surface are at 300 K, without spin–orbit coupling. The plasma frequency is Drude's, unscreened. All electrons are taken to have one mean free path λ, which isn't calculated. Correlations that make electrons heavier are left out."], "caution": "The crystal's structure or ground state is in some doubt; see the notes after the results.", "structure": {"cell": {"a": 4.354, "c": 4.203}, "sites": [["La", "1a", 0, 0, 0], ["Pt", "1d", "1/3", "2/3", 0.5], ["Ge", "1f", "2/3", "1/3", 0.5]], "relaxed_in": "r²SCAN", "starting_structure": "a calculated one from the Alexandria database"}, "values": {"plasma_frequency_eV": 3.97, "rms_fermi_velocity_1e5_m_per_s": 4.32, "resistivity_times_mean_free_path_1e-16_ohm_m2": 15.4, "lowest_plasma_frequency_eV": 2.99, "highest_plasma_frequency_eV": 4.38, "resistivity_times_mean_free_path_along_best_axis_1e-16_ohm_m2": 13.7, "resistivity_times_mean_free_path_along_worst_axis_1e-16_ohm_m2": 20.2}, "ground_state": {"method": "r²SCAN", "program": "dft", "energy_above_hull_meV_per_atom": 30, "magnetic_order": "none"}, "notes_on_the_results": {"notes": ["The plasma frequency is 4.38 eV in the ab plane and 2.99 along c, with a root mean square of 3.97. On their own k-mesh, these sums have 0.74 states per eV and atom at the Fermi level.", "The resistivity times λ is 13.7 × 10⁻¹⁶ Ω m² in the ab plane and 20.2 along c, with a harmonic mean of 15.4.", "The remaining notes are on the crystal's structure and ground state.", "The crystal lies 30 meV per atom above another structure of this formula, one from the Materials Project in space group I4_1md."]}, "run_times": {"this_property": ["r²SCAN single point with band energies, 3 runs (3 atoms, 810 k-points): from 13 s (bands at 96 k-points) to 22 s (bands at 320 k-points) on 4 vCPUs (Intel Xeon), summing to 50 s.", "BoltzTraP2, band interpolation and Boltzmann transport, 2 runs (3 atoms, 4 bands): 6 s (243 irreducible k-points) and 7 s (96 irreducible k-points) on 4 vCPUs (AMD EPYC).", "Together these used 4.2 vCPU-minutes."]}}